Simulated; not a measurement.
{"formula": "CsMgH3", "space_group": "R-3m", "property": "lattice thermal conductivity", "of": {"temperature_K": 600}, "method": {"name": "the phonons' Boltzmann equation with three-phonon, four-phonon and isotope scattering, and wave-like tunnelling between branches, on forces from r²SCAN", "program": "The DFT code, phono3py 4.13 and FourPhonon 1.3, with our own scripts for the force constants", "known_error": "In our tests near 300 K, some in PBEsol, crystals that were too anharmonic for this method or had imaginary modes came out at 0.3 to 4 times the measured value."}, "notes": ["An element's sites are numbered in the order in which the structure lists them.", "Wavevectors q are in the reciprocal axes of the conventional cell.", "The remaining notes are on the crystal's structure and ground state.", "The measured crystal that matches it was made under high pressure, and may be only metastable at normal pressure.", "The gap in r²SCAN is typically 20 to 30% too narrow, by our tests."], "caution": "Some of these results are doubtful; see the notes after them.", "values": {"conductivity_W_per_m_K": null}, "structure": {"cell": {"a": 6.232, "c": 22.249}, "sites": [["Cs", "3a", 0, 0, 0], ["Cs", "6c", 0, 0, 0.2132], ["Mg", "3b", 0, 0, 0.5], ["Mg", "6c", 0, 0, 0.3791], ["H", "9e", 0.5, 0, 0], ["H", "18h", 0.1362, 0.8638, 0.5591]], "relaxed_in": "r²SCAN", "starting_structure": "a measured one, of the deuterated compound, from the Crystallography Open Database"}, "ground_state": {"method": "r²SCAN", "program": "dft", "energy_above_hull_meV_per_atom": 0, "magnetic_order": "none"}, "notes_on_the_results": {"notes": ["The conductivity isn't settled, since in displacements as large as thermal motion's at 600 K the cubic forces are 31.6% of the harmonic ones, and we trust force constants of the lattice at rest only up to 30%. The fitted force constants give no imaginary phonon.", "Its phonons' widths are on average 10.2% of their frequencies, where we trust this perturbation theory only up to 8%. The solution itself came to 2.04 W/(m K), as a mean over directions. That and the figures below may be far off, and count as no values. In our tests, crystals that were too anharmonic mostly came out at 0.4 to 0.9 times their measured conductivities, but CuI at 4 times. The force constants were fitted to the forces in 84 randomly displaced supercells, with Born charges found by perturbation theory with r²SCAN.", "The conductivity is the same in every direction, to within 0.1%.", "The heat capacity is 2.05 MJ/(m³ K). In displacements as large as classical thermal motion's, the cubic forces are 32% of the harmonic ones. The strongest bonds set that figure, which says little of a loosely held atom. Over all the modes, most of which carry little heat, the phonons' widths are on average 10.2% of their frequencies. Four-phonon collisions make 14% of the scattering of those that carry the heat.", "Half of the heat is carried by phonons below 38 cm⁻¹, and nine tenths below 141, in a spectrum that reaches 1222 and whose widest gap runs from 301 to 400. Half is carried by free paths of over 29 nm, in modes that hold 0.75% of the heat capacity. Half is carried by phonons that are faster than 2.0 km/s, and half by those that live longer than 16 ps. These medians follow whichever modes still carry the heat, so more scattering can raise them.", "By frequency, in steps of 50 cm⁻¹ from zero, the shares of the heat are 72, 18, 1, 3, 1 and 1%, with 5% above 300. By branch, counted from the lowest at each wavevector, the first 6 carry 20, 34, 26, 2, 3 and 3%, and the other 39 together 13%.", "These are the 8 modes with the largest shares of the heat on this mesh of 441 wavevectors, each with its number of equivalent wavevectors, its frequency, speed and lifetime, and their joint share: branch 3 at q = (1/7, 0, 0), ×6, 34 cm⁻¹, 3.6 km/s, 20 ps, 7.4%; branch 3 at q = (0, 1/7, 1/3), ×6, 38 cm⁻¹, 3.3 km/s, 18 ps, 4.7%; branch 2 at q = (0, 1/7, 1/3), ×6, 26 cm⁻¹, 2.4 km/s, 33 ps, 4.5%; branch 3 at q = (1/7, 0, 1/3), ×6, 37 cm⁻¹, 3.3 km/s, 16 ps, 4.0%; branch 2 at q = (1/7, 0, 1/3), ×6, 27 cm⁻¹, 2.4 km/s, 27 ps, 3.7%; branch 1 at q = (1/7, 0, 0), ×6, 20 cm⁻¹, 2.1 km/s, 24 ps, 3.1%; branch 2 at q = (1/7, 0, 0), ×6, 21 cm⁻¹, 2.3 km/s, 21 ps, 3.1%; branch 3 at q = (0, 0, 1/3), ×2, 23 cm⁻¹, 4.2 km/s, 36 ps, 3.1%. The modes nearest Γ also stand for the longer waves that the mesh misses, so their shares, and those of the lowest frequencies, depend on the mesh.", "It would be 15% higher without four-phonon scattering, 1% higher with one isotope of each element, and the same by relaxation times, which treat every collision as resisting the flow. Tunnelling between modes gives 20% of it, or 0.41 W/(m K), which is left out of the shares of the heat above. Our own correction for the longest sound waves, which phono3py's mesh samples poorly, gives 13% of the conductivity. In grains of 100 nm, whose walls scatter every phonon, it is 1.59 W/(m K), or 78% as much. That includes 0.41 W/(m K) of tunnelling, which was calculated again with the walls' scattering added to the modes' widths. Of the heat in those grains, tunnelling aside, half is carried below 41 cm⁻¹ and nine tenths below 174, and the lowest three branches carry 72%. Tunnelling isn't calculated again for the mean values without four-phonon scattering and with one isotope of each element, but is held at 0.41 W/(m K).", "By the fitted force constants, the lowest optical mode at Γ is 57 cm⁻¹, moving the atoms mostly along c, with 97% of its kinetic energy on Cs (72% on Cs1 and 25% on Cs2); and the lowest mode of the waves that double the cell, at q = (0, 0, 3/2), is 45 cm⁻¹, moving the atoms mostly perpendicular to c, with 93% of its kinetic energy on Cs (93% on Cs2). A mode can be low because its atoms are heavy, so these shares needn't show which atom is held most loosely.", "At 600 K its phonons are strongly damped. Heat then also shifts their frequencies, which is left out, and can change the value by a third or more. Hydrogen's zero-point motion is large, and its effect on the force constants is left out. In our test, r²SCAN gave LiH 1.5 times its measured conductivity, and NaH 3 times a pressed pellet's.", "A separate calculation of its harmonic spectrum, by frozen waves, found no imaginary mode at its own wavevectors."]}, "run_times": {"this_property": ["Drawing of randomly displaced supercells: 1 s on 4 vCPUs (AMD EPYC).", "r²SCAN single point, 82 runs: from 6 s (45 atoms, 9 k-points) to 24 s (75 atoms, 18 k-points) on 16 vCPUs (AMD EPYC), summing to 14 min.", "r²SCAN single point, 6 runs (45 atoms, 2×2×2 k-mesh): 15 to 17 s each on 4 vCPUs (AMD EPYC), summing to 95 s.", "r²SCAN DFPT permittivity and Born charges with their ground state (15 atoms, 49 k-points, further k-points of its own for the field's response): 11 s on 16 vCPUs (AMD EPYC).", "phono3py and FourPhonon, phonon Boltzmann transport with three-phonon scattering and randomly sampled four-phonon processes, after a fit of force constants to given forces (15 atoms, 441 three-phonon q-points): 3.8 min on 16 vCPUs (Intel Xeon).", "Together these used 5.0 vCPU-hours."]}}